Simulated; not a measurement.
{"material": "amorphous Hf₂Si₂O₅N₂", "defect": "H in place of O", "method": "These results are calculated by density functional theory, in the hybrid HSE06 unless a key names another functional. The film is modelled by 6 periodic cells, with no surface, which were chosen from 12 for a low energy, a wide gap and few dangling bonds. First the learned potential PET-MAD-S 1.6 quenched them from the melt at about 70 K/ps, with springs to keep hot anions from pairing. r²SCAN then aged each by keeping whichever of over 100 local disturbances lowered it, and r²SCAN+rVV10 relaxed it to zero stress. Plain r²SCAN then relaxed its atoms once more. Each site is a random O atom of a cell. The film only relaxes about the defect, and isn't melted or annealed with it, so an impurity that was there during growth may be bonded otherwise. Our plane-wave PAW DFT code relaxed each charge at fixed volume and spin, first in r²SCAN (500 eV) from distorted starts and from the neighbouring charges' structures, and then in HSE06 (450 eV) from the best of those, at Γ. Spin–orbit coupling and zero-point motion are left out. Charged cells have Kumagai and Oba's correction, and vertical levels that of Gake et al., both in our own code, with the film's dielectric constants from perturbation theory in r²SCAN, at Γ in one to three of its cells.", "known_error": "In our tests, mostly on vacancies, H and main-group guests in oxides and nitrides, a site's thermodynamic level in HSE06 moved by 0.05 eV in VASP at the same structures (root mean square), by 0.2 in a cell four times as large, and by 0.2 with 60% more starts, which moved a mean of six sites by 0.1. Most hardly moved, and a few by 1 eV or more. Those starts moved HSE06's vertical levels by 0.4 eV, and formation energies in both HSE06 and r²SCAN by 0.2, apart from two sites in Si₃N₄. Where we compared them, HSE06's gaps of such cells lay from about 1.5 eV under measured ones (SiO₂ and AlN) to about 1 over (Nb₂O₅), so whether a level near an edge is in a real film's gap isn't settled.", "check_against_measurements": "We found no measured level of an identified defect in an amorphous nitride. In HSE06, eleven vertical levels in amorphous oxides were 0.9 eV from measured absorption, photoemission and detrapping energies (root mean square), which misses our bar of 0.6, though an absorption also has the attraction that these leave out. The error in a change was 1.2 eV, against 2.1 for predicting none. HSE06's thermodynamic levels in two silicate glasses failed against redox potentials in melts: under 80% of pairs were in order, and changes were worse than predicting none. A melt compensates each charge and these cells don't, and the errors follow the defect's charge, by about 1 eV for each unit.", "definitions": "A level is the Fermi level at which two relaxed charges are equal in energy, whatever barrier lies between them. A vertical level keeps the atoms of its first charge, and has no attraction between electron and hole. Each method's edges are its own highest filled and lowest empty levels of the same cell with nothing added. They can be tail states, and they and the film's own traps can lie on the miscoordinated atoms that a fast quench leaves. U is the level at which a charge gains an electron less that at which it loses one. It is given only at sites where every carrier is on or beside the defect, so its mean needn't be the difference of the mean levels. A carrier counts as spread if under about half of it lies in a sphere of 15 atoms' volume. So small a cell can't hold a shallow, hydrogen-like state. A state with no unpaired electron is spin-restricted. Each method has its own state of each charge, which is the lowest that it found, except that one with a spread carrier has to be 0.7 eV lower to count, and one with a carrier trapped elsewhere 0.5 eV. Charges that weren't tried can be lower, as the film itself can trap further carriers. A bond is any contact within 0.45 Å of the covalent radii's sum that no third atom bridges at over 80°. Formation energies have the Fermi level at the method's own valence edge, and exchange atoms with H₂ molecules and O₂ molecules. They leave out what the glass itself gained, where undoing the defect shows a gain. An atom's spin or share is that in its Voronoi cell.", "charges_tried": ["+1", "0", "−1"], "site": "1 of 6", "place_angstrom": [3.19, 10.23, 2.58], "bonds_of_the_O_that_was_there_in_r2scan": "Si at 1.61, Hf at 1.98 Å", "the_host_cells_atoms_by_number_of_bonds_in_r2scan": {"Hf": {"5": 2, "6": 12, "7": 4, "8": 2}, "N": {"3": 13, "4": 7}, "O": {"2": 14, "3": 32, "4": 4}, "Si": {"4": 19, "5": 1}}, "structure_before_relaxing_made_from_the_r2scan_host": {"lattice_angstrom": [[10.863, -0.011, -0.057], [-0.015, 11.334, -0.1], [-0.055, -0.101, 10.907]], "positions_angstrom": {"Hf1": [5.56, 5.99, 1.09], "Hf2": [10.49, 3.2, 0.88], "Hf3": [9.52, 10.22, 4.13], "Hf4": [1.74, 9.05, 3.22], "Hf5": [0.62, 1.36, 3.34], "Hf6": [0.44, 8.53, 8.6], "Hf7": [5.23, 2.88, 7.37], "Hf8": [8.93, 10.75, 7.78], "Hf9": [5.59, 2.89, 0.11], "Hf10": [8.07, 7.49, 9.51], "Hf11": [2.62, 6.98, -0.05], "Hf12": [9.38, 11.02, 0.49], "Hf13": [0.85, 6.94, 5.87], "Hf14": [4.26, 0.03, 8.98], "Hf15": [10.67, 5.39, 9.51], "Hf16": [6.47, 11.1, 5.69], "Hf17": [3.27, 2.99, 2.27], "Hf18": [4.59, 8.29, 8.82], "Hf19": [2.56, 3.46, 9.36], "Hf20": [7.2, 9.18, 2.26], "N21": [7.0, 2.75, 9.11], "N22": [5.1, 4.14, 2.03], "N23": [2.23, 5.58, 9.17], "N24": [4.67, 9.85, 10.13], "N25": [9.68, 6.85, 2.06], "N26": [2.04, 5.26, 6.29], "N27": [10.22, 7.36, 10.27], "N28": [6.91, 11.38, 7.78], "N29": [9.02, 3.53, 5.25], "N30": [5.99, 0.71, 10.44], "N31": [1.25, 2.93, 7.61], "N32": [9.37, 4.76, 0.18], "N33": [6.93, 4.03, 6.92], "N34": [4.03, 9.88, 7.51], "N35": [10.29, 5.86, 4.64], "N36": [5.71, 10.43, 1.79], "N37": [9.92, 0.91, 4.51], "N38": [3.99, 7.01, 7.16], "N39": [10.77, 8.49, 4.27], "N40": [1.44, 8.73, 6.78], "O41": [5.97, 8.06, 5.44], "O42": [4.52, 6.98, 10.51], "O43": [7.49, 5.12, 2.25], "O44": [2.63, 1.54, 3.88], "O45": [8.59, 0.45, 9.8], "O46": [7.48, 9.78, 0.13], "O47": [3.98, 4.35, 7.9], "O48": [4.36, 6.35, 4.48], "O49": [6.58, 3.48, 4.19], "O50": [6.21, 7.43, 2.85], "O51": [7.31, 10.29, 3.91], "O52": [8.21, 5.63, 8.79], "O53": [10.8, 1.52, 9.41], "O54": [7.52, 6.92, 0.5], "O55": [7.28, 5.79, 4.95], "O56": [7.12, 2.6, 1.53], "O57": [4.32, 2.18, 9.01], "O58": [5.87, 4.69, 10.51], "O59": [2.36, 0.46, 9.53], "O60": [0.76, 3.68, 10.27], "O61": [2.21, 8.35, 9.6], "O62": [2.5, 11.21, 5.72], "O63": [3.27, 2.7, 5.91], "O64": [0.99, 5.91, 0.66], "O65": [4.84, 1.06, 6.47], "O66": [6.5, 8.06, 8.6], "O67": [8.31, 7.91, 4.08], "O68": [10.83, 6.69, 7.71], "O69": [9.93, 1.3, 1.49], "O70": [3.46, 3.32, 0.24], "O71": [1.38, 2.49, 1.76], "O72": [0.21, 10.65, 8.16], "O73": [9.12, 9.87, 2.11], "O74": [4.37, 1.33, 1.89], "O75": [9.16, 8.94, 8.51], "O76": [7.44, 1.4, 5.53], "O77": [3.6, 6.52, 1.88], "O78": [3.47, 8.83, 5.09], "O79": [0.75, 3.29, 4.92], "O80": [4.76, 11.59, 4.2], "O81": [8.56, 10.22, 5.97], "O82": [10.22, 3.71, 2.81], "O83": [2.68, 4.52, 3.42], "O84": [9.56, 3.7, 8.35], "O85": [0.22, 10.55, 10.66], "O86": [1.2, 8.28, 1.44], "O87": [1.98, 7.05, 3.89], "O88": [0.59, 10.74, 3.11], "O89": [9.6, 1.49, 7.09], "Si90": [9.81, 7.2, 3.74], "Si91": [3.15, 6.04, 3.4], "Si92": [1.84, 3.57, 6.14], "Si93": [4.4, 7.53, 5.61], "Si94": [0.8, 0.15, 9.53], "Si95": [2.78, 9.71, 6.39], "Si96": [9.0, 1.84, 5.51], "Si97": [4.45, 11.24, 2.57], "Si98": [10.89, 7.21, 0.93], "Si99": [6.84, 7.2, 4.36], "Si100": [6.62, 3.7, 2.58], "Si101": [10.59, 2.44, 8.05], "Si102": [8.58, 5.79, 1.21], "Si103": [3.05, 5.69, 7.61], "Si104": [5.96, 10.59, 0.13], "Si105": [7.14, 1.05, 9.25], "Si106": [7.87, 4.06, 8.36], "Si107": [10.3, 4.21, 4.35], "Si108": [3.53, 1.07, 5.26], "Si109": [7.45, 4.24, 5.35], "H110": [3.19, 10.23, 2.58]}}, "gap_in_hse06_ev": 4.63, "gap_in_r2scan_ev": 3.72, "levels": [{"charges": "+1/0", "above_valence_edge_in_hse06_ev": 4.07, "below_conduction_edge_in_hse06_ev": 0.57, "above_valence_edge_in_r2scan_ev": 3.49, "notes_on_hse06": ["Here the spin changes on the atoms beside the H, and hardly on the H itself."]}, {"charges": "0/−1", "above_valence_edge_in_hse06_ev": 2.63, "below_conduction_edge_in_hse06_ev": 2.01, "above_valence_edge_in_r2scan_ev": 2.05, "notes_on_hse06": ["Here the spin changes on the atoms beside the H, and hardly on the H itself."]}, {"charges": "+1/−1", "above_valence_edge_in_hse06_ev": 3.35, "below_conduction_edge_in_hse06_ev": 1.29, "above_valence_edge_in_r2scan_ev": 2.77}], "vertical_levels": [{"from_charge": "0", "to_charge": "+1", "above_valence_edge_in_hse06_ev": 2.77, "below_conduction_edge_in_hse06_ev": 1.87}, {"from_charge": "−1", "to_charge": "0", "above_valence_edge_in_hse06_ev": 0.89, "below_conduction_edge_in_hse06_ev": 3.74}], "u_by_charge_in_hse06_ev": {"0": -1.44}, "states_in_hse06": [{"charge": "+1", "unpaired_electrons": 0, "lowest_of_the_charges_tried_at_fermi_levels": "below 3.35 eV", "formation_energy_in_hse06_ev": 2.2, "formation_energy_in_r2scan_ev": 2.93, "correction_included_in_hse06_ev": 0.1, "bonds_of_the_added_H": "Si at 1.51, Hf at 2.40 Å", "unpaired_electrons_tried_in_either_method": [0], "starts": {"HSE06": 1, "r²SCAN": 8}, "largest_force_ev_per_angstrom": 0.036, "relaxed_positions_of_atoms_that_moved_over_0.15_angstrom": {"Hf4": [1.6, 8.97, 3.37], "H110": [3.16, 10.59, 2.52]}}, {"charge": "0", "unpaired_electrons": 1, "carriers": "on or beside the defect", "formation_energy_in_hse06_ev": 6.27, "formation_energy_in_r2scan_ev": 6.42, "bonds_of_the_added_H": "Si at 1.49 Å", "atoms_with_most_spin": [{"atom": "Hf4", "spin": 0.58, "from_the_added_atom_angstrom": 2.6, "bonds": "O at 2.00, O at 2.02, O at 2.10, N at 2.10 Å"}], "unpaired_electrons_tried_in_either_method": [1], "starts": {"HSE06": 1, "r²SCAN": 13}, "largest_force_ev_per_angstrom": 0.042, "relaxed_positions_of_atoms_that_moved_over_0.15_angstrom": {"Hf4": [1.45, 8.96, 3.1], "Hf14": [4.13, 0.02, 9.14], "N34": [3.93, 9.94, 7.64], "O59": [2.26, 0.52, 9.71], "O74": [4.5, 1.51, 1.87], "O78": [3.67, 8.88, 5.23], "O86": [1.28, 8.2, 1.23], "Si97": [4.45, 11.41, 2.54], "H110": [3.14, 10.74, 2.36]}}, {"charge": "−1", "unpaired_electrons": 0, "carriers": "on or beside the defect", "lowest_of_the_charges_tried_at_fermi_levels": "above 3.35 eV", "formation_energy_in_hse06_ev": 8.89, "formation_energy_in_r2scan_ev": 8.47, "correction_included_in_hse06_ev": 0.13, "bonds_of_the_added_H": "Hf at 1.94, Hf at 1.98 Å", "unpaired_electrons_tried_in_either_method": [0, 2], "starts": {"HSE06": 1, "r²SCAN": 29}, "largest_force_ev_per_angstrom": 0.031, "relaxed_positions_of_atoms_that_moved_over_0.15_angstrom": {"Hf11": [2.69, 7.48, 0.45], "Hf15": [10.9, 5.46, 9.52], "N36": [5.51, 10.35, 1.88], "O42": [4.49, 7.08, 10.65], "O46": [7.39, 9.92, 0.28], "O52": [8.05, 5.58, 8.69], "O64": [1.1, 6.18, 0.62], "O74": [4.21, 1.2, 1.94], "O77": [3.68, 6.31, 1.95], "O83": [2.78, 4.44, 3.52], "O86": [0.98, 8.47, 1.49], "Si97": [4.14, 11.08, 2.66], "Si104": [5.83, 10.62, 0.23], "H110": [3.24, 8.69, 1.86]}}]}